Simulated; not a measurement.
{"formula": "HgCoV2O7", "space_group": "C2", "property": "band gap", "method": {"name": "HSE06, without phonons or spin–orbit coupling, but for the values that name the coupling", "program": "dft", "known_error": "In our tests on 44 magnetic insulators of 3d metals, HSE06 missed the measured gap, mostly an edge of absorption, by 0.7 eV on average, and was usually too wide."}, "notes": ["Whether the gap is direct is judged in the zone of the magnetic cell, which is twice as large as the crystal's primitive cell and folds its bands.", "Excitations within a partly filled d shell can absorb light far below this gap.", "That is with the moments along c, and is only an estimate, since a magnet's band edges may be other states in the two methods.", "The remaining notes are on the crystal's structure and ground state.", "r²SCAN+U can choose the wrong magnetic order, or give one to a crystal that really has none."], "structure": {"cell": {"a": 7.109, "b": 8.608, "c": 4.898, "beta": 103.93}, "sites": [["Hg", "2a", 0, 0, 0], ["Co", "2a", 0, 0.389, 0], ["V", "4c", 0.2147, 0.7248, 0.4111], ["O", "2b", 0, 0.7909, 0.5], ["O", "4c", 0.112, 0.2084, 0.2808], ["O", "4c", 0.172, 0.5559, 0.2451], ["O", "4c", 0.2319, 0.3663, 0.8095]], "relaxed_in": "r²SCAN+U (U = 2.3 eV on Co and 1 eV on V)", "starting_structure": "a calculated one from the Open Quantum Materials Database"}, "values": {"band_gap_eV": 2.87, "gap_type": "direct", "least_direct_gap_eV": 2.87, "band_gap_with_spin_orbit_eV": 2.85, "sizes_of_the_largest_moments_within_atomic_spheres_μB": {"Co": 2.63}}, "ground_state": {"method": "r²SCAN+U", "program": "dft", "energy_above_hull_meV_per_atom": 2, "band_gap_eV": 1.9, "band_gap_with_spin_orbit_eV": 1.88, "magnetic_order": "antiferromagnetic"}, "notes_on_the_results": {"notes": ["The gap with spin–orbit coupling is HSE06's, less the 0.02 eV that the coupling takes from the gap in r²SCAN+U on this structure."]}, "run_times": {"this_property": ["HSE06 single point with band energies (22 atoms, 3×3×3 k-mesh, bands at 5 k-points, spin-polarised): 2.3 min on 16 vCPUs (Intel Xeon)."]}}